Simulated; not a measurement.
{"formula": "TiRuIrAl", "space_group": "F-43m", "property": "piezoelectric response", "method": {"name": "r²SCAN, from the Berry phases and stresses of strained cells, the Born charges and the vibrations at Γ, at 0 K", "program": "dft", "known_error": "In our tests of r²SCAN on three crystals like wurtzite, d₃₃ was 2 to 20% from the measured one, and a soft crystal's coefficients, or those whose electrons' and atoms' parts largely cancel, can be much further off."}, "notes": ["The coefficients are the independent ones of one domain, in Voigt's notation, with x along a and y in the plane of a and b. e is for a held strain, and d for a free crystal. Both change sign in the inverted crystal.", "The values leave out spin–orbit coupling.", "The remaining notes are on the crystal's structure and ground state.", "In an intermetallic compound, boride, carbide or silicide of a transition metal, the gap in r²SCAN can be too wide as well as too narrow."], "structure": {"cell": {"a": 6.061}, "sites": [["Ti", "4a", 0, 0, 0], ["Ru", "4c", 0.25, 0.25, 0.25], ["Ir", "4d", 0.75, 0.75, 0.75], ["Al", "4b", 0.5, 0.5, 0.5]], "relaxed_in": "r²SCAN", "starting_structure": "a calculated one from the Open Quantum Materials Database"}, "values": {"largest_longitudinal_e_C_per_m2": 0.54, "largest_longitudinal_d_pC_per_N": 1.9, "largest_shear_d_pC_per_N": 3.2, "size_of_hydrostatic_d_pC_per_N": 0.0, "largest_longitudinal_g_mV_m_per_N": 4.3, "largest_thickness_coupling_k2_percent": 0.2, "largest_shear_thickness_coupling_k2_percent": 0.3, "largest_clamped_film_e31f_C_per_m2": 0.52, "largest_harvesting_figure_GPa": 0.62, "e_C_per_m2": {"e14": -0.47}, "d_pC_per_N": {"d14": -3.2}, "elastic_constants_GPa": {"C11": 454, "C12": 143, "C44": 145}}, "ground_state": {"method": "r²SCAN", "program": "dft", "energy_above_hull_meV_per_atom": 0, "magnetic_order": "none"}, "notes_on_the_results": {"notes": ["The longitudinal e is largest in size along [111], at −0.54 C/m². Of that, −0.11 comes from the electrons with the atoms held, and −0.43 from the atoms' shifts, which follow the vibration at 262 cm⁻¹ (66% Ti and 28% Ru, by kinetic energy).", "A plate's most nearly longitudinal thickness vibration has a coupling k² of up to 0.2%, with the plate's normal along [111]. Along it, the static permittivity with the cell held is 49.0, and the stiffness against stretching is 439 GPa. A shear thickness vibration's k² is up to 0.3%, with the normal along [110]. Its motion is along (x, y, z) = (0.00, 0.00, 1.00), with an e of 0.47 C/m² in size and a stiffness at zero field of 145 GPa. The static permittivity along that normal is 49.0.", "In a film that its substrate holds in the plane, the transverse coefficient e₃₁,f, which is the charge on its faces for a stretch in the plane, is up to 0.52 C/m² in size, with the film's normal along (x, y, z) = (0.41, 0.41, 0.82). With that normal, e₃₁,f is +0.52 C/m² for a stretch along (x, y, z) = (0.71, −0.71, 0.00), against +0.13 for one across that. Of the +0.52, +0.10 comes from the electrons with the atoms held, and +0.42 from the atoms' shifts, which follow the vibration at 262 cm⁻¹ (66% Ti and 28% Ru, by kinetic energy). The harvesting figure e₃₁,f²/ε is up to 0.62 GPa, with the normal along (x, y, z) = (0.41, 0.41, 0.82), where the film's relative permittivity is 49.1.", "In size, the largest longitudinal d is 1.9 pC/N, along [111]. The largest voltage coefficient g of a plate with electrodes on its faces, which is d over the free crystal's permittivity, both along its normal, is 4.3 mV m/N, along [111]. The largest shear coefficient of any cut is 3.2 pC/N in size, with the field along [001], and the shear in the plane normal to the field. The crystal isn't polar, so an equal pressure on all sides gives no polarisation."]}, "run_times": {"this_property": ["r²SCAN DFPT Γ-point phonons, permittivity and Born charges with their ground state (4 atoms, 9×9×9 k-mesh, 14×14×14 k-mesh for the density and further k-points of its own for the field's response): 41 s on 4 vCPUs (AMD EPYC).", "r²SCAN single point with Berry-phase polarisation, 3 runs (4 atoms, 11×11×11 k-mesh): 8 to 18 s each on 4 vCPUs (AMD EPYC), summing to 43 s.", "Together these used 5.6 vCPU-minutes."]}}